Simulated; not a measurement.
{"formula": "LiH", "space_group": "Fm-3m", "property": "relaxed structure and ground state", "method": {"name": "vdW-DF-cx", "program": "VASP 6.6.1", "in_general": "The crystal is relaxed with density functional theory in VASP, a plane-wave PAW code, using vdW-DF-cx, a nonlocal van der Waals functional, with spin. DFT starts from a learned potential's guess (PET-MAD or PET-OMat) where that lies near the starting structure, and from the starting structure too where the guess goes far. A few collinear magnetic orders are tried wherever a moment survives, and the relaxation keeps the starting symmetry unless such an order lowers it. All this is at 0 K, for perfectly ordered crystals, without zero-point energy, spin–orbit coupling or a Hubbard U. VASP gives the energies, forces and stresses, and our own optimiser moves the atoms and the cell, with the stress corrected for the finite cutoff."}, "values": {"volume_Å3_per_atom": 8.25, "density_g_per_cm3": 0.8, "formation_energy_eV_per_atom": -0.445, "band_gap_eV": 3.12, "least_direct_gap_eV": 3.12, "magnetic_order": "none"}, "structure": {"cell": {"a": 4.042}, "sites": [["Li", "4a", 0, 0, 0], ["H", "4b", 0.5, 0.5, 0.5]], "relaxed_in": "vdW-DF-cx", "starting_structure": "a measured one, of the deuterated compound, from the Crystallography Open Database", "before_relaxation": {"space_group": "Fm-3m", "cell": {"a": 4.074}, "sites": [["Li", "4a", 0, 0, 0], ["H", "4b", 0.5, 0.5, 0.5]]}}, "measured": ["Measured at an unlisted temperature: a = 4.074 Å (Wu et al., Acta Crystallographica B, 2007; COD 2102764). That crystal had deuterium in place of hydrogen. The relaxed volume is 2.3% smaller."], "notes_on_the_results": {"notes": ["Relaxed LiH: space group Fm-3m, 2 atoms in the primitive cell, 8.25 Å³ per atom, 0.80 g/cm³", "Neighbours: Li has 6 H at 2.02 Å [LiH₆ octahedron]. H has 6 Li at 2.02 Å. The shortest Li–Li distance is 2.86 Å.", "Formation energy: −0.445 eV per atom, from bcc Li (space group Im-3m) and H₂ molecules.", "Magnetism: no moments survive from a start with parallel spins.", "Band gap (vdW-DF-cx): 3.12 eV, direct, at X."]}, "run_times": {"this_calculation": ["VASP, vdW-DF-cx single point, 2 runs (2 atoms): 6 s (7×7×7 k-mesh, spin-polarised, light settings) and 11 s (11×11×11 k-mesh) on 16 vCPUs (AMD EPYC).", "The learned potential PET-OMat, finite-difference Hessian to precondition DFT's relaxation (2 atoms): 8 s on 4 vCPUs (AMD EPYC).", "VASP, vdW-DF-cx relaxation (2 atoms, 7×7×7 k-mesh, 3 steps): 14 s on 16 vCPUs (AMD EPYC).", "VASP, vdW-DF-cx single point with band energies (2 atoms, 8×8×8 k-mesh, bands at 112 k-points): 12 s on 16 vCPUs (AMD EPYC).", "Together these used 12 vCPU-minutes."]}}